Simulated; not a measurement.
{"formula": "CoGeO3", "space_group": "R-3", "property": "relaxed structure and formation energy", "method": {"name": "r²SCAN+U (U = 2.3 eV on Co)", "program": "dft", "known_error": "On oxides and halides with a U in our tests, it missed measured formation enthalpies by 0.03 eV per atom and volumes by 1% on average. Its competing phases and elements may have used any of our builds. Put on one zero, their energies agreed within 0.13 meV per atom in nine of ten, but about one magnetic run in fifty ended in another state."}, "notes": ["A learned potential took the relaxation's first steps, and DFT finished it. No distortion of lower symmetry was looked for, except any that an order of spins or orbitals brings, so the crystal may be unstable against one.", "The hull is built from a list of measured and predicted phases of these elements, in the same method. Most of those were relaxed by a learned potential and then loosely by DFT, which in a few left the potential's cell as it was.", "The energies of the metals with a U, and of O₂, F₂ and Cl₂, each have a shift that is fitted to measured formation enthalpies.", "The formation energy is relative to Co's fitted energy, diamond Ge and O₂'s fitted energy.", "Its gap is called direct or indirect in the zone of the magnetic cell, which is twice as large as the crystal's primitive cell and folds its bands.", "In our tests on oxides, the gap in r²SCAN with a U missed measured ones by 0.5 eV on average, and was about as often too wide as too narrow.", "r²SCAN+U can choose the wrong magnetic order, or give one to a crystal that really has none."], "caution": "Some of these results are doubtful; see the notes after them.", "values": {"formation_energy_eV_per_atom": -1.681, "energy_above_hull_meV_per_atom": 4, "band_gap_eV": 3.1, "gap_is_direct": false, "least_direct_gap_eV": 3.16, "density_g_per_cm3": 6.03, "volume_Å3_per_atom": 9.89, "magnetic_order": "antiferromagnetic", "kind_of_order_is_decided_in_this_method": true, "net_moment_μB_per_formula_unit": 0.0, "dimensions_of_bonding": 3, "is_polar": false, "nearest_neighbours_Å": {"Ge–O": 1.87, "Co–O": 2.02}, "neighbours": {"Co": "6 O (3 at 2.02 and 3 at 2.24 Å) [CoO₆ octahedron, uneven bonds, angles 72 to 103°]", "Ge": "6 O (3 at 1.87 and 3 at 1.94 Å) [GeO₆ octahedron, angles 82 to 99°]", "O": "2 Ge at 1.87 and 1.94 Å and 2 Co at 2.02 and 2.24 Å"}, "shortest_distances_of_other_pairs_Å": {"Co–Ge": 2.87, "Ge–Ge": 2.89, "Co–Co": 2.97}, "lowest_mixture_of_other_formulas": [{"formula": "Co2GeO4", "space_group": "Fd-3m", "share_of_atoms": 0.7, "formation_energy_eV_per_atom": -1.586, "structure_is_from": "the Materials Project"}, {"formula": "GeO2", "space_group": "P4_2/mnm", "share_of_atoms": 0.3, "formation_energy_eV_per_atom": -1.917, "structure_is_from": "the Materials Project"}], "energy_above_that_mixture_meV_per_atom": 4}, "measured": ["Measured on CoGeO3 (C2/c): volume 11.11 Å³/atom (diffraction)."], "structure": {"cell": {"a": 4.967, "c": 13.887}, "sites": [["Co", "6c", 0, 0, 0.1382], ["Ge", "6c", 0, 0, 0.3451], ["O", "18f", 0.0161, 0.3764, 0.924]], "relaxed_in": "r²SCAN+U (U = 2.3 eV on Co)", "before_relaxation": {"source": "a calculated one from the Alexandria database", "space_group": "R-3", "cell": {"a": 5.025, "c": 14.02}, "sites": [["Co", "6c", 0, 0, 0.1392], ["Ge", "6c", 0, 0, 0.3461], ["O", "18f", 0.0174, 0.3754, 0.9235]]}}, "notes_on_the_results": {"notes": ["Through its 6 O, Co shares a face with 1 Ge, edges with 3 Co, and corners with 9 Ge. Through its 6 O, Ge shares a face with 1 Co, edges with 3 Ge, and corners with 9 Co.", "Another structure of this formula, a measured one (COD 8104260) in space group C2/c, lies 9 meV per atom above the crystal.", "The relaxed crystal is itself among the listed phases, one built by analogy with a form of MnGeO₃.", "Occupations of the d shells' natural orbitals, out of 1 for each spin, with U = 2.3 eV on Co: Co, majority 1.00 × 3, 0.99 × 2 and minority 0.99 × 2, 0.11 × 2, 0.04.", "The electrons with a U may settle in several states, and this is the lowest that a search found in this cell."]}, "run_times": {"relaxation_and_ground_state": ["The learned potential PET-OMat, first guess at the structure, which DFT may not use (10 atoms): 15 s on 4 vCPUs (AMD EPYC).", "r²SCAN+U single point, 13 runs: from 5 s (10 atoms, 98 k-points, light settings) to 22 s (10 atoms, 432 k-points, spin-polarised) on 4 vCPUs (AMD EPYC), summing to 2.1 min.", "r²SCAN+U single point, 6 runs (spin-polarised): from 5 s (20 atoms, 54 k-points, light settings) to 11 s (10 atoms, 8×8×8 k-mesh) on 16 vCPUs (AMD EPYC), summing to 52 s.", "r²SCAN+U search for the lowest filling of the orbitals, 2 runs (spin-polarised, light settings): 9 s (20 atoms, 16 k-points) and 20 s (10 atoms, 3×3×3 k-mesh) on 4 vCPUs (AMD EPYC).", "r²SCAN+U relaxation (10 atoms, 98 k-points, spin-polarised, 6 steps): 10 s on 16 vCPUs (AMD EPYC).", "r²SCAN+U single point with band energies, 3 runs (20 atoms, 256 k-points, spin-polarised): from 14 s (bands at 37 k-points) to 21 s (bands at 69 k-points) on 16 vCPUs (AMD EPYC), summing to 51 s.", "Together these used 42 vCPU-minutes."]}}